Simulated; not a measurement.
{"formula": "Mg4N2S", "space_group": "Cmcm", "property": "band gap", "method": {"name": "HSE06, without phonons or spin–orbit coupling, but for the values that name the coupling", "program": "dft", "known_error": "In our tests on 150 semiconductors to which it gave 1 to 4 eV, HSE06 missed the measured gap by 0.3 eV on average, and was up to about 1 eV too narrow in ionic ones."}, "notes": ["Coordinates of k are in the reciprocal axes of the conventional cell."], "structure": {"cell": {"a": 3.268, "b": 10.773, "c": 10.532}, "sites": [["Mg", "4a", 0, 0, 0], ["Mg", "4c", 0, 0.4393, 0.25], ["Mg", "8f", 0, 0.2591, 0.5992], ["N", "8f", 0, 0.3661, 0.0694], ["S", "4c", 0, 0.1123, 0.25]], "relaxed_in": "r²SCAN", "starting_structure": "a calculated one from the Alexandria database"}, "values": {"band_gap_eV": 2.46, "gap_type": "indirect", "valence_top_at": "zone-boundary point k = (0, 1, 0)", "conduction_bottom_at": "Γ", "least_direct_gap_eV": 2.6, "least_direct_gap_at": "Γ", "band_gap_with_spin_orbit_eV": 2.46}, "ground_state": {"method": "r²SCAN", "program": "dft", "energy_above_hull_meV_per_atom": 103, "band_gap_eV": 2.0, "magnetic_order": "none"}, "notes_on_the_results": {"notes": ["Spin–orbit coupling doesn't change the gap in r²SCAN on this structure, and so is taken not to change HSE06's."]}, "run_times": {"this_property": ["HSE06 single point with band energies (14 atoms, 96 k-points, bands at 3 k-points): 24 s on 16 vCPUs (AMD EPYC).", "r²SCAN+SOC single point with band energies (14 atoms, 80 k-points, with a search for the band edges over many further k-points): 12 s on 16 vCPUs (AMD EPYC).", "Together these used 9.6 vCPU-minutes.", "Of these, the runs added for a study of the band edges with spin–orbit coupling (methods run: r²SCAN+SOC) used 3.2 vCPU-minutes.", "A calculation may also rest on runs that weren't added for it."]}}